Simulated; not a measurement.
{"material": "amorphous SiO₂/largely crystalline HfO₂ with an oxide layer of 75% Ho and 25% Nb", "family": "dipole layers between amorphous silica and largely crystalline hafnia", "design": {"dopant": "Nb", "codopant": "Ho", "share": 75}, "added_cations_1e14_per_cm2": {"Ho": 5.44, "Nb": 1.81}, "method": "Learned potentials made this structure. NEP89 quenched the two films, and PET-MAD relaxed them, and then, with every mass set to 25 u, melted the middle of the stack at 5000 K, held it at 3200 K for 4.5 ps, cooled it to 1400 K in 9 ps and then to 100 K, and relaxed it. r²SCAN in our DFT code at 500 eV (PAW, Γ point, dipole correction) then relaxed it for up to 12 steps, towards 0.12 eV/Å. Atoms tagged 0 stayed where the potentials put them, and those tagged 2 moved as one body. The undoped stacks' and crystalline oxides' values were calculated beforehand in our DFT code, with the same PAW files. A threshold shift is the vacuum step of a blank, which is the same stack with a layer of HfO₂, less this stack's. The learned potential is poor for open 4f shells, so it melted Y in place of Ho, and only the DFT relaxation tells the two apart. There Ho is trivalent, with its 4f electrons held in the core, so their levels are left out of the gap.", "check_against_measurements": "This method missed its check: for six elements, differences between mean shifts were 0.32 V off, where 0.25 was allowed and predicting no change gives 0.44. That supports a large change's direction, and not its size. The other quantities are unchecked. No measured shift was compared for Ho. No measured shift was compared for Nb.", "limits": "There is no silicon channel, gate metal or fixed charge, and the layer was put at the interface by hand. The potentials have no explicit long-range electrostatics. PET-MAD's energies favour large dipoles more than r²SCAN's do, so it probably exaggerates differences between layers. The slab's free faces can set its gap. The melt's height is fixed by an assumed volume for each oxide, which the added thickness mostly repeats.", "note": "This is one small glass. Its step scatters from glass to glass by 0.6 to 1.2 V, depending on the layer, so only the mean of many is a prediction. A state's shares are as our DFT code divides it among the atoms, and another division would give other shares.", "caution": "Some of these results are doubtful; see the notes after them.", "zero_of_the_shifts": "The blank only adds HfO₂ to HfO₂, which should shift nothing, yet its vacuum step lies 0.26 ± 0.05 V from that of the stack with no layer, for an unknown cause. So the zero of these shifts is unsure by about that much, and those from the blank were mostly more negative than the measured ones.", "threshold_shift_of_all_cells_V": {"mean": -0.393, "standard_error": 0.077, "cells": 127, "mean_from_the_stack_with_no_layer": -0.137}, "r2SCAN": {"vacuum_step_hafnia_less_silica_eV": -1.547, "slab_gap_eV": 3.824, "highest_filled_state_shares": {"O": 0.95, "Si": 0.03, "Hf": 0.01, "Ho": 0.01, "Nb": 0.0}, "lowest_empty_state_shares": {"O": 0.32, "Si": 0.02, "Hf": 0.04, "Ho": 0.02, "Nb": 0.59}, "threshold_shift_V": 0.999, "largest_force_left_eV_per_angstrom": 0.416, "dopants": {"Ho": {"effective_coordination_number": 5.28, "oxygen_bond_angstrom": 2.241, "share_of_its_oxygens_on_Si": 0.3, "share_of_its_oxygens_on_Hf": 0.65}, "Nb": {"effective_coordination_number": 4.52, "oxygen_bond_angstrom": 1.893, "share_of_its_oxygens_on_Si": 0.5, "share_of_its_oxygens_on_Hf": 0.4}}, "Si_O_Si_bridges": 41, "oxygens_on_one_Si": 14, "O_O_bonds": 0}, "structure_from_the_learned_potentials": {"cell_angstrom": [10.5, 10.5, 29.0], "elements": "O O Si Si O O O O O Si O O O Si Si Si O O Si O Si O O Si O Si O Si O O O O O O O Si Si O Si O Si Si Si O O O Si Si O Si O O O O Si O O Si O O O O O O Si O O O O O Si O Hf O O O O Hf Hf Hf O O O O O Hf O Hf O Hf O O O O Hf Hf O O Hf O O O Hf Hf Hf O O O O Hf O O Hf O O Hf Hf O O O O O O O O Hf O Hf O O O O Hf O O O Hf Hf O Hf O O Hf O Ho O Nb O O Ho O O Ho O Nb Ho O O O O O O O O Ho Ho", "tags": "0101110001010011111010110011101101100000001000010100000110111011010100112212122211112121211122221212111212221122211211221221111211121221222112121111111111111111111111", "positions_angstrom": [[4.548, 9.423, 6.12], [9.981, 3.417, 9.187], [1.286, 8.733, 8.729], [0.86, 2.588, 9.561], [4.886, 6.885, 15.122], [4.115, 2.146, 10.845], [8.358, 1.677, 8.29], [8.595, 7.397, 7.584], [8.01, 4.345, 7.395], [4.82, 5.766, 9.941], [7.079, 8.586, 5.63], [1.236, 1.538, 10.789], [4.397, 6.359, 8.507], [4.321, 5.8, 7.01], [5.715, 1.795, 11.116], [4.862, 9.669, 12.026], [8.214, 8.167, 9.953], [9.64, 3.968, 11.925], [10.074, 5.474, 11.559], [0.946, 1.65, 8.272], [9.302, 7.211, 9.106], [2.76, 8.645, 8.042], [6.22, 1.243, 9.675], [10.458, 5.592, 16.442], [8.089, 6.135, 5.404], [7.242, 4.876, 6.051], [6.589, 2.957, 11.742], [3.7, 2.997, 9.52], [4.936, 8.896, 13.434], [6.336, 0.711, 5.148], [5.662, 8.844, 10.863], [3.749, 6.111, 11.103], [6.229, 2.314, 7.188], [7.325, 7.627, 12.434], [0.76, 5.723, 17.941], [0.662, 1.818, 6.662], [0.393, 9.435, 6.054], [3.767, 2.085, 8.122], [6.037, 2.273, 5.59], [2.039, 2.406, 6.086], [8.977, 3.139, 7.859], [6.831, 1.205, 8.188], [1.799, 0.054, 11.241], [0.237, 0.528, 5.755], [6.647, 10.227, 7.567], [4.456, 2.57, 5.449], [3.451, 2.866, 6.705], [5.432, 8.48, 14.953], [1.895, 8.942, 5.613], [2.583, 5.891, 12.207], [9.952, 2.892, 6.576], [6.951, 3.549, 5.078], [3.434, 4.455, 6.987], [9.718, 8.455, 5.461], [8.378, 7.651, 5.996], [4.812, 4.175, 9.591], [2.175, 3.568, 9.625], [3.227, 8.516, 6.468], [7.341, 5.318, 14.419], [1.197, 5.673, 11.431], [3.34, 10.117, 11.574], [3.613, 6.975, 6.14], [3.704, 4.64, 15.849], [6.27, 6.346, 10.346], [6.135, 9.835, 6.07], [9.341, 5.939, 10.144], [0.512, 7.299, 8.906], [9.649, 6.346, 12.854], [0.296, 9.447, 7.668], [5.799, 5.492, 6.444], [6.913, 7.76, 10.894], [1.304, 9.493, 10.139], [1.486, 0.163, 22.392], [5.321, 8.917, 21.913], [1.242, 7.066, 20.265], [0.118, 0.167, 23.865], [4.067, 7.465, 19.534], [9.323, 1.913, 23.492], [1.485, 7.163, 22.391], [9.323, 8.911, 23.495], [9.288, 7.31, 19.792], [8.775, 2.024, 18.419], [9.26, 0.162, 20.0], [9.027, 3.669, 20.186], [5.366, 7.166, 23.871], [8.224, 7.379, 18.079], [8.178, 0.163, 23.92], [5.133, 5.588, 19.675], [2.598, 1.913, 22.108], [10.183, 5.348, 19.856], [3.364, 5.208, 18.827], [1.509, 8.91, 18.366], [0.119, 7.166, 23.865], [8.178, 3.664, 23.919], [4.07, 8.912, 23.496], [6.735, 7.163, 22.397], [5.585, 3.026, 14.731], [0.071, 5.419, 21.908], [8.333, 7.204, 14.062], [7.846, 1.913, 22.108], [3.384, 2.313, 19.03], [6.546, 0.134, 20.286], [7.554, 3.674, 18.598], [1.486, 3.663, 22.391], [5.441, 8.877, 19.818], [8.177, 7.162, 23.922], [5.366, 0.165, 23.869], [7.847, 5.414, 22.108], [9.27, 9.092, 18.033], [4.999, 1.657, 19.824], [7.849, 8.912, 22.109], [5.367, 3.665, 23.871], [4.07, 5.413, 23.497], [7.854, 0.514, 16.508], [1.086, 3.75, 20.108], [4.071, 1.912, 23.498], [7.867, 0.104, 18.492], [6.728, 8.821, 18.278], [0.071, 8.918, 21.908], [5.32, 5.418, 21.914], [6.502, 7.056, 20.232], [0.118, 3.664, 23.863], [2.925, 3.664, 23.919], [6.078, 5.349, 17.87], [1.094, 5.875, 15.318], [10.354, 1.983, 19.823], [6.084, 3.699, 20.095], [6.735, 0.162, 22.397], [4.17, 10.342, 19.262], [8.639, 5.362, 18.438], [9.066, 1.617, 14.034], [2.926, 0.163, 23.92], [2.369, 7.075, 18.539], [0.071, 1.918, 21.906], [2.599, 8.914, 22.105], [1.264, 0.284, 20.236], [9.322, 5.413, 23.493], [6.734, 3.664, 22.397], [5.319, 1.918, 21.913], [6.007, 4.775, 15.784], [9.426, 8.959, 14.142], [2.925, 7.163, 23.918], [0.029, 9.048, 19.758], [2.598, 5.414, 22.106], [5.842, 1.183, 16.129], [2.6, 7.128, 13.315], [2.937, 6.325, 15.036], [0.811, 1.903, 17.997], [6.194, 1.704, 18.249], [2.296, 3.629, 17.77], [3.284, 1.897, 16.303], [2.798, 7.35, 16.576], [2.438, 0.398, 17.958], [9.234, 6.676, 16.285], [10.201, 0.074, 14.0], [3.492, 2.933, 14.411], [1.035, 10.423, 12.673], [6.999, 8.22, 15.221], [2.952, 4.702, 13.276], [4.919, 9.717, 15.874], [7.37, 3.467, 16.556], [0.534, 0.462, 15.562], [10.267, 4.008, 16.309], [5.639, 0.599, 12.234], [9.542, 2.004, 16.352], [8.026, 3.484, 13.157]]}, "structure_after_r2SCAN": {"cell_angstrom": [10.5, 10.5, 29.0], "elements": "O O Si Si O O O O O Si O O O Si Si Si O O Si O Si O O Si O Si O Si O O O O O O O Si Si O Si O Si Si Si O O O Si Si O Si O O O O Si O O Si O O O O O O Si O O O O O Si O Hf O O O O Hf Hf Hf O O O O O Hf O Hf O Hf O O O O Hf Hf O O Hf O O O Hf Hf Hf O O O O Hf O O Hf O O Hf Hf O O O O O O O O Hf O Hf O O O O Hf O O O Hf Hf O Hf O O Hf O Ho O Nb O O Ho O O Ho O Nb Ho O O O O O O O O Ho Ho", "tags": "0101110001010011111010110011101101100000001000010100000110111011010100112212122211112121211122221212111212221122211211221221111211121221222112121111111111111111111111", "positions_angstrom": [[4.548, 9.423, 6.12], [10.009, 3.421, 9.13], [1.286, 8.733, 8.729], [0.847, 2.57, 9.59], [4.506, 6.647, 14.798], [4.17, 2.155, 10.902], [8.358, 1.677, 8.29], [8.595, 7.397, 7.584], [8.01, 4.345, 7.395], [4.823, 5.755, 9.91], [7.079, 8.586, 5.63], [1.249, 1.479, 10.791], [4.397, 6.359, 8.507], [4.321, 5.8, 7.01], [5.773, 1.739, 11.154], [4.86, 9.576, 11.805], [8.282, 8.153, 9.903], [10.016, 3.687, 11.619], [10.01, 5.257, 11.252], [0.946, 1.65, 8.272], [9.324, 7.179, 9.042], [2.76, 8.645, 8.042], [6.202, 1.224, 9.668], [9.952, 5.258, 15.778], [8.089, 6.135, 5.404], [7.242, 4.876, 6.051], [6.771, 2.803, 11.768], [3.722, 2.962, 9.55], [4.854, 8.612, 13.092], [6.336, 0.711, 5.148], [5.643, 8.876, 10.55], [3.688, 6.211, 10.965], [6.229, 2.314, 7.188], [7.199, 7.788, 12.236], [0.135, 5.24, 17.314], [0.662, 1.818, 6.662], [0.393, 9.435, 6.054], [3.767, 2.085, 8.122], [6.037, 2.273, 5.59], [2.039, 2.406, 6.086], [8.977, 3.139, 7.859], [6.831, 1.205, 8.188], [1.806, -0.003, 11.215], [0.237, 0.528, 5.755], [6.647, 10.227, 7.567], [4.456, 2.57, 5.449], [3.451, 2.866, 6.705], [5.13, 8.206, 14.662], [1.895, 8.942, 5.613], [2.416, 5.969, 11.912], [9.952, 2.892, 6.576], [6.951, 3.549, 5.078], [3.434, 4.455, 6.987], [9.718, 8.455, 5.461], [8.378, 7.651, 5.996], [4.814, 4.163, 9.614], [2.19, 3.523, 9.686], [3.227, 8.516, 6.468], [6.932, 5.162, 13.995], [1.005, 5.861, 11.174], [3.367, 10.082, 11.374], [3.613, 6.975, 6.14], [3.177, 4.435, 15.418], [6.282, 6.331, 10.275], [6.135, 9.835, 6.07], [9.238, 5.8, 9.908], [0.512, 7.299, 8.906], [9.16, 5.772, 12.56], [0.296, 9.447, 7.668], [5.799, 5.492, 6.444], [6.883, 7.802, 10.68], [1.219, 9.44, 10.161], [0.695, -0.061, 21.773], [4.53, 8.694, 21.294], [0.462, 6.808, 19.656], [-0.674, -0.057, 23.246], [3.35, 7.24, 18.942], [8.532, 1.689, 22.873], [0.694, 6.94, 21.772], [8.532, 8.688, 22.876], [8.562, 7.079, 19.059], [8.069, 1.796, 17.847], [8.513, -0.078, 19.395], [8.255, 3.5, 19.548], [4.575, 6.942, 23.252], [7.596, 7.214, 17.26], [7.386, -0.061, 23.302], [4.452, 5.345, 19.09], [1.807, 1.689, 21.49], [9.431, 5.126, 19.208], [2.668, 4.971, 18.33], [0.826, 8.662, 17.834], [-0.673, 6.942, 23.247], [7.386, 3.44, 23.3], [3.279, 8.688, 22.877], [5.943, 6.94, 21.778], [4.842, 2.817, 14.162], [-0.721, 5.195, 21.289], [8.035, 6.969, 13.74], [7.055, 1.69, 21.49], [2.644, 2.045, 18.5], [5.81, -0.086, 19.667], [6.845, 3.464, 17.964], [0.694, 3.44, 21.772], [4.726, 8.653, 19.191], [7.386, 6.939, 23.303], [4.575, -0.059, 23.251], [7.055, 5.19, 21.489], [8.616, 8.925, 17.365], [4.31, 1.414, 19.177], [7.057, 8.689, 21.49], [4.575, 3.441, 23.252], [3.279, 5.189, 22.878], [7.294, 0.31, 15.878], [0.328, 3.528, 19.585], [3.28, 1.688, 22.879], [7.162, -0.124, 17.884], [6.09, 8.564, 17.724], [-0.72, 8.694, 21.29], [4.529, 5.194, 21.295], [5.738, 6.83, 19.666], [-0.674, 3.441, 23.245], [2.134, 3.44, 23.3], [5.379, 4.974, 17.274], [0.714, 5.499, 14.797], [9.63, 1.788, 19.228], [5.385, 3.444, 19.502], [5.944, -0.062, 21.779], [3.474, 10.104, 18.569], [7.96, 5.134, 17.665], [9.062, 1.339, 13.614], [2.134, -0.061, 23.301], [1.664, 6.811, 18.023], [-0.721, 1.694, 21.288], [1.808, 8.69, 21.486], [0.509, 0.1, 19.58], [8.531, 5.189, 22.874], [5.943, 3.44, 21.778], [4.528, 1.695, 21.294], [5.453, 4.501, 15.157], [9.304, 8.635, 13.674], [2.134, 6.939, 23.3], [-0.715, 8.808, 19.124], [1.807, 5.19, 21.488], [5.353, 1.031, 15.431], [2.315, 7.158, 13.049], [2.526, 6.164, 14.673], [0.104, 1.866, 17.418], [5.496, 1.474, 17.583], [1.76, 3.392, 17.184], [2.461, 1.767, 15.72], [2.252, 7.225, 16.131], [1.652, 0.206, 17.385], [8.94, 6.529, 15.704], [10.097, -0.239, 13.768], [2.791, 2.807, 13.879], [1.19, 10.378, 12.725], [6.677, 7.809, 15.121], [2.701, 4.719, 12.898], [4.572, 9.485, 15.458], [6.745, 3.116, 15.906], [0.058, 0.005, 15.5], [9.392, 3.822, 15.262], [5.646, 0.464, 12.195], [8.99, 1.736, 15.872], [8.331, 3.533, 12.989]]}, "notes_on_the_results": {"known_limit": "Where our DFT code holds a lanthanide's 4f shell in the core, it uses pslibrary's PAW files with an added f projector. That projector was set by agreement with VASP, so a repeat in VASP isn't wholly independent. "}, "run_times": ["melt and quench of 2 cells with the learned potential PET-MAD, 64 runs (166 atoms): 2,017 to 4,886 s each on 4 vCPUs (AMD EPYC, Intel Xeon).", "r²SCAN relaxation in our DFT code, 128 runs (166 atoms): 128 to 1,450 s each on 16 vCPUs (AMD EPYC, Intel Xeon).", "HSE06 single point in our DFT code, 4 runs (166 atoms): 413 to 630 s each on 16 vCPUs (AMD EPYC)."]}